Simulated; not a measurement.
{"formula": "LiCaSbCl6", "space_group": "P-31c", "property": "orbital make-up of the electronic states", "method": {"name": "r²SCAN+rVV10, with Löwdin's projections of the states", "program": "our DFT code", "known_error": "In our tests on 61 crystals, our DFT code and VASP agreed within 0.05 eV on a centre and 1 point on a share nine times in ten, but another choice of orbitals often changes a share by 10 to 60% of itself, and typically moves a centre by 0.1 eV, or by 0.3 for an early metal's d and 0.7 for a metal's p."}, "notes": ["Our DFT code projects the states on free atoms' orbitals, made orthogonal by Löwdin's method, and our own script averages over energy, so counts and shares are approximate.", "A shell's centre is the mean energy of the middle 80% of its filled states, over all its element's atoms, and its marks are the means around their 10% and 90% points. Its count includes its share of the bonds, so a formally empty shell has one too.", "Energies are from the valence-band top, and states are counted down to −17 eV. A shell may have gaps between its marks, so its centre is a mean and needn't be a level. Weight in a distant band can pull a mark far out, and the centre too.", "The shares of the highest filled and the lowest empty state are means over any states that are degenerate with them. Those within 0.3 eV can differ, since a flatter band nearby can outweigh that state.", "The rest of the states lies in shells that aren't named, such as most elements' outer s, or in no orbital, as between the atoms. Most metals' empty p shells aren't projected on, so their neighbours' counts and shares take in part of that weight.", "The empty d shell of Ca is projected on for the shares, and not for the counts.", "The d shell of Ca is wide enough to take in part of the neighbours' states, so its weight in the filled states can be too high.", "These states are calculated without spin–orbit coupling, which would split Sb 5p.", "The remaining notes are on the crystal's structure and ground state.", "The gap of a halide in r²SCAN+rVV10 is typically 25 to 35% too narrow, by our tests.", "With spin–orbit coupling a gap in r²SCAN+rVV10 is usually too narrow, so it needn't be nearer the real one than the gap without."], "structure": {"cell": {"a": 6.591, "c": 11.807}, "sites": [["Li", "2c", "1/3", "2/3", 0.25], ["Ca", "2d", "2/3", "1/3", 0.25], ["Sb", "2b", 0, 0, 0], ["Cl", "12i", 0.0193, 0.3463, 0.1249]], "relaxed_in": "r²SCAN+rVV10", "starting_structure": "a calculated one from the Alexandria database"}, "values": {"filled_shells": {"Sb 5s": {"electrons_per_atom": 2.0, "centre_eV": -7.1, "lower_mark_eV": -11.8, "upper_mark_eV": -0.4}, "Sb 5p": {"electrons_per_atom": 1.9, "centre_eV": null, "lower_mark_eV": null, "upper_mark_eV": -3.5}, "Cl 3p": {"electrons_per_atom": 5.6, "centre_eV": -2.27, "lower_mark_eV": -4.0, "upper_mark_eV": -1.1}}, "shares_within_0.3_eV_of_the_valence_band_top_percent": {"Cl 3p": 73, "Sb 5s": 23, "Ca 3d": 2, "the rest": 2}, "shares_within_0.3_eV_of_the_conduction_band_bottom_percent": {"Sb 5p": 60, "Cl 3p": 20, "Ca 3d": 7, "the rest": 13}, "shares_of_the_highest_filled_state_percent": {"Cl 3p": 75, "Sb 5s": 24, "the rest": 2}, "shares_of_the_lowest_empty_state_percent": {"Sb 5p": 59, "Cl 3p": 15, "Ca 3d": 11, "the rest": 15}}, "ground_state": {"method": "r²SCAN+rVV10", "program": "our DFT code", "energy_above_hull_meV_per_atom": 55, "magnetic_order": "none"}, "notes_on_the_results": {"notes": ["Part of Sb 5p lies far down, among the s bands, which pull its lower mark down to −14.6 eV, and can pull its centre too, which comes out at −5.36 eV, so neither is given as a value."]}, "run_times": {"this_property": ["Our DFT code, r²SCAN+rVV10 single point with density of states, 2 runs (18 atoms, 75 k-points, 500-point k-mesh for the density of states): 30 to 76 s each on 16 vCPUs (Intel Xeon).", "Of these, the runs added for the analysis of the shells (methods run: r²SCAN+rVV10) used 20 vCPU-minutes.", "Of these, the runs added for the analysis of the band edges (methods run: r²SCAN+rVV10) used 8.0 vCPU-minutes.", "A calculation may also rest on runs that weren't added for it."]}}